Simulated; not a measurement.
{"formula": "HfIr6Al5", "space_group": "Immm", "property": "relaxed structure and formation energy", "method": {"name": "r²SCAN", "program": "our DFT code", "known_error": "On alloys and other crystals with few anions or none in our tests, it missed measured formation enthalpies by 0.05 eV per atom and volumes by 1.5% on average. Its competing phases and elements may have used any of our builds. Put on one zero, their energies agreed within 0.13 meV per atom in nine of ten, but about one magnetic run in fifty ended in another state."}, "notes": ["A learned potential took the relaxation's first steps, and DFT finished it. No distortion of lower symmetry was looked for, except any that an order of spins or orbitals brings, so the crystal may be unstable against one.", "The values with spin–orbit coupling rest on a further run, with no atom moved. All the others leave it out. In our tests on six compounds, our DFT code and VASP differed by 0.01 eV per atom on average in the coupling's effect on the formation energy.", "The hull is built from a list of measured and predicted phases of these elements, in the same method. Most of those were relaxed by a learned potential and then loosely by DFT, which in a few left the potential's cell as it was.", "In our tests the cohesive energies of 22 transition metals missed by 0.4 eV per atom on average, and a compound carries its elements' errors in proportion.", "The states at the Fermi level are averaged over about 0.1 eV.", "A label such as Ir1 counts that element's sites, in the structure's order.", "The formation energy is relative to hcp Hf, fcc Ir and fcc Al.", "Our list of phases has no other structure of this formula, so none was compared."], "structure": {"cell": {"a": 4.191, "b": 6.456, "c": 12.579}, "sites": [["Hf", "2a", 0, 0, 0], ["Ir", "4h", 0, 0.2349, 0.5], ["Ir", "8l", 0, 0.2571, 0.1694], ["Al", "2d", 0.5, 0, 0.5], ["Al", "4i", 0, 0, 0.331], ["Al", "4j", 0.5, 0, 0.1668]], "relaxed_in": "r²SCAN", "before_relaxation": {"source": "a calculated one from the Alexandria database", "space_group": "Immm", "cell": {"a": 4.216, "b": 6.541, "c": 12.608}, "sites": [["Hf", "2a", 0, 0, 0], ["Ir", "4h", 0, 0.2355, 0.5], ["Ir", "8l", 0, 0.2573, 0.1695], ["Al", "2d", 0.5, 0, 0.5], ["Al", "4i", 0, 0, 0.3308], ["Al", "4j", 0.5, 0, 0.1663]]}}, "values": {"formation_energy_eV_per_atom": -1.011, "energy_above_hull_meV_per_atom": 40, "cohesive_energy_eV_per_atom": 6.6, "band_gap_eV": 0.0, "states_at_fermi_level_per_eV_per_atom": 0.24, "unenhanced_sommerfeld_coefficient_mJ_per_K2_per_mol_of_atoms": 0.57, "density_g_per_cm3": 14.31, "volume_Å3_per_atom": 14.18, "magnetic_order": "none", "formation_energy_with_spin_orbit_eV_per_atom": -0.988, "band_gap_with_spin_orbit_eV": 0.0, "states_at_fermi_level_with_spin_orbit_per_eV_per_atom": 0.25, "dimensions_of_bonding": 3, "is_polar": false, "nearest_neighbours_Å": {"Ir–Al": 2.59, "Hf–Ir": 2.7}, "neighbours": {"Hf": "8 Ir (4 at 2.70 and 4 at 2.71 Å) and 6 Al (4 at 2.97 and 2 at 3.23 Å)", "Ir1": "6 Al (2 at 2.59, 2 at 2.61 and 2 at 2.71 Å), 2 Hf at 2.71 Å and 5 Ir (4 at 2.99 and 1 at 3.03 Å)", "Ir2": "7 Al at 2.59 to 2.67 Å, 1 Hf at 2.70 Å and 4 Ir (2 at 2.92 and 2 at 2.99 Å)", "Al1": "8 Ir (4 at 2.59 and 4 at 2.65 Å), 4 Al at 2.99 Å and 2 Hf at 3.23 Å", "Al2": "8 Ir (2 at 2.61 and 6 at 2.62 Å) and 4 Al (2 at 2.94 and 2 at 2.99 Å)", "Al3": "8 Ir (2 at 2.59, 4 at 2.67 and 2 at 2.71 Å), 2 Al at 2.94 Å and 2 Hf at 2.97 Å"}, "lowest_mixture_of_other_formulas": [{"formula": "HfIr5Al4", "space_group": "P4/mmm", "share_of_atoms": 0.833, "formation_energy_eV_per_atom": -1.054, "structure_is_from": "Alexandria"}, {"formula": "IrAl", "space_group": "Pm-3m", "share_of_atoms": 0.167, "formation_energy_eV_per_atom": -1.037, "structure_is_from": "the Materials Project"}], "energy_above_that_mixture_meV_per_atom": 40}, "notes_on_the_results": {"notes": ["The relaxed crystal is itself among the listed phases, one from Alexandria.", "No lower state came from starting with parallel spins."]}, "run_times": {"relaxation_and_ground_state": ["The learned potential PET-MAD, first guess at the structure, which DFT may not use (12 atoms): 41 s on 4 vCPUs (AMD EPYC).", "Our DFT code, r²SCAN single point, 5 runs (12 atoms): from 12 s (192 k-points, light settings) to 29 s (480 k-points) on 4 vCPUs (Intel Xeon), summing to 1.8 min.", "Our DFT code, r²SCAN relaxation, 2 runs (12 atoms): 12 s (243 k-points, 5 steps) and 16 s (480 k-points, 4 steps) on 16 vCPUs (Intel Xeon).", "Our DFT code, r²SCAN single point with band energies (12 atoms, 240 k-points, bands at 210 k-points): 9 s on 16 vCPUs (AMD EPYC).", "Our DFT code, r²SCAN single point with density of states (12 atoms, 135 k-points, 1,080-point k-mesh for the density of states): 12 s on 16 vCPUs (AMD EPYC).", "Our DFT code, r²SCAN+SOC single point with density of states (12 atoms, 135 k-points, 1,080-point k-mesh for the density of states): 25 s on 16 vCPUs (AMD EPYC).", "Together these used 30 vCPU-minutes."]}}